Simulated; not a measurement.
{"formula": "C4H9FeN2O2S", "space_group": "C2/m", "property": "altermagnetism and spin splitting", "method": {"name": "r²SCAN+rVV10", "program": "dft", "known_error": "Its classing of a given order agreed with a second analysis for all 137 antiferromagnets in our tests, so it is as sure as the calculated order and structure."}, "notes": ["The remaining notes are on the crystal's structure and ground state.", "Without a U, the gap in r²SCAN+rVV10 of a compound with moments on an open d shell can be several times too narrow.", "r²SCAN+rVV10 can choose the wrong magnetic order, or give one to a crystal that really has none."], "structure": {"cell": {"a": 11.599, "b": 12.212, "c": 5.632, "beta": 109.18}, "sites": [["N", "8j", 0.069, 0.1779, 0.2556], ["H", "4i", 0.3888, 0, 0.5214], ["H", "8j", 0.0569, 0.3955, 0.8102], ["H", "8j", 0.1575, 0.3947, 0.1247], ["H", "8j", 0.196, 0.3232, 0.8869], ["H", "8j", 0.2499, 0.4276, 0.5498], ["Fe", "4g", 0, 0.1084, 0], ["C", "4i", 0.2874, 0, 0.131], ["C", "4i", 0.2926, 0, 0.4031], ["C", "8j", 0.1529, 0.3969, 0.9284], ["O", "8j", 0.1111, 0.2417, 0.4148], ["S", "4i", 0.1288, 0, 0.8984]], "relaxed_in": "r²SCAN+rVV10", "starting_structure": "a measured one from the Crystallography Open Database"}, "values": {"is_altermagnet": false, "largest_spin_moment_within_a_sphere_μB": 0.7}, "ground_state": {"method": "r²SCAN+rVV10", "program": "dft", "energy_above_hull_meV_per_atom": 332, "magnetic_order": "antiferromagnetic"}, "notes_on_the_results": {"notes": ["In the calculated order, spins are opposed in all of the Fe–Fe pairs at 2.65 Å. The real crystal's pattern can be another.", "It isn't an altermagnet, since an inversion takes one spin's atoms to the other's, which makes the two spins' bands the same at every k-point. None of the orders that were searched is one.", "The remaining notes are on the crystal's structure and ground state.", "Its volume ends 6% smaller than in the measured structure from which it began. The calculation leaves out thermal and zero-point expansion."]}}